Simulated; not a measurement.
{"formula": "OsSb2", "space_group": "Pnnm", "property": "the gap and the moments in a hybrid functional", "method": {"name": "a hybrid functional, starting from the crystal as relaxed in r²SCAN", "program": "dft", "settings": {"hybrid": "r2SCAN0"}, "run_in": "r²SCAN0", "as_run": ["The DFT code calculated the crystal as relaxed in r²SCAN, with no atom moved, in r²SCAN0, which has 25% exact exchange at every range, with the rest of exchange and correlation from r²SCAN."], "in_general": "Bands and any moments are made self-consistent in the hybrid from the ground state's magnetic order, with atoms held and without spin–orbit coupling. The less a crystal screens, the more exact exchange it needs. In our tests against 125 nonmagnetic solids' measured gaps, HSE06 was mostly nearer where PBE0 gave under 5 eV, which averaged 0.5 too wide. PBE0 was nearer above. Beyond 6.5 eV both fell short. The DFT code gives the levels and the moments, and our own scripts find the band edges among them."}, "notes": ["The DFT code calculated the crystal as relaxed in r²SCAN, with no atom moved, in r²SCAN0, which has 25% exact exchange at every range, with the rest of exchange and correlation from r²SCAN."], "values": {"band_gap_by_r²SCAN0_in_eV": 1.6}, "structure": {"cell": {"a": 5.967, "b": 6.723, "c": 3.243}, "sites": [["Os", "2a", 0, 0, 0], ["Sb", "4g", 0.1819, 0.3589, 0]], "relaxed_in": "r²SCAN", "starting_structure": "a measured one from the Crystallography Open Database"}, "notes_on_the_results": {"notes": ["Band gap (r²SCAN0): 1.60 eV, indirect, from the zone-boundary point k = (0.5, 0.5, 0.5) to a point near k = (0, 0, 0.25). The least direct gap is 2.22 eV, at a point near k = (0, 0.23, 0.25). r²SCAN's own gap is 0.50 eV, and its least direct gap is 0.95 eV. Here k is in the reciprocal axes of the conventional cell."]}, "run_times": {"this_calculation": ["r²SCAN0 single point (6 atoms, 108 k-points): 16 s on 16 vCPUs (Intel Xeon).", "r²SCAN0 single point with band energies (6 atoms, 108 k-points, bands at 10 k-points): 40 s on 16 vCPUs (Intel Xeon).", "Together these used 15 vCPU-minutes."]}}